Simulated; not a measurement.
{"formula": "Ti2PdC", "space_group": "Cmcm", "property": "electric field gradients and quadrupole couplings", "method": {"name": "r²SCAN", "program": "our DFT code", "known_error": "In our tests on 74 crystals, 83 quadrupole couplings of various elements lay typically 10% from the measured ones, and within 25% four times in five, though small ones can be far off."}, "notes": ["The gradients are for atoms at rest. Vzz is the tensor's principal value of largest size. A coupling is the size of eQVzz/h, for the isotope's tabulated quadrupole moment Q (Stone, IAEA, INDC(NDS)-0833, 2021). A site's number counts its element's sites in the structure's order.", "The gradient at Pd is what is left of large parts that cancel. In our repeats of gradients over 0.3 × 10²¹ V/m² that passed our other checks, our DFT code's and VASP's sizes differed by over a quarter at 3 of 36 sites of Pd and 12 of 55 of Pt."], "caution": "Some of these results are doubtful; see the notes after them.", "values": {"sites": {"Ti1": {"Vzz_1e21_V_per_m2": 4.09, "asymmetry": 0.08, "Vzz_axis": "along c", "isotope": "49Ti", "quadrupole_coupling_size_MHz": 24.4, "highest_NQR_line_MHz": 5.23}, "Ti2": {"Vzz_1e21_V_per_m2": -2.06, "asymmetry": 0.07, "Vzz_axis": "along c (towards a neighbouring C)", "isotope": "49Ti", "quadrupole_coupling_size_MHz": 12.3, "highest_NQR_line_MHz": 2.63}, "Pd": {"Vzz_1e21_V_per_m2": 3.07, "asymmetry": 0.07, "isotope": "105Pd", "quadrupole_coupling_size_MHz": 49.0, "highest_NQR_line_MHz": 14.7}, "C": {"Vzz_1e21_V_per_m2": 0.78, "asymmetry": 0.41}}}, "structure": {"cell": {"a": 2.967, "b": 16.111, "c": 4.382}, "sites": [["Ti", "4c", 0, 0.105, 0.25], ["Ti", "4c", 0, 0.2876, 0.25], ["Pd", "4c", 0, 0.4524, 0.25], ["C", "4c", 0, 0.697, 0.25]], "relaxed_in": "r²SCAN", "starting_structure": "a calculated one from the Alexandria database"}, "ground_state": {"method": "r²SCAN", "program": "our DFT code", "energy_above_hull_meV_per_atom": 45, "magnetic_order": "none"}, "notes_on_the_results": {"notes": ["At Pd and C, a coarser mesh of k-points may change the gradient by up to a quarter, or by 0.04 × 10²¹ V/m² where it is small."]}, "run_times": {"this_property": ["Our DFT code, r²SCAN single point with electric field gradients, 2 runs (8 atoms): 6 s (1,800 k-points) and 12 s (4,160 k-points) on 16 vCPUs (AMD EPYC)."]}}